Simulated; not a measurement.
{"formula": "Cu2Ga2Se3S", "space_group": "C2", "property": "point defect", "of": {"defect": "Ga vacancy"}, "method": {"name": "HSE06 supercell at one k-point, with the atoms held where r²SCAN left them after a search in PBEsol, and corrected for its size", "program": "VASP 6.6.1, with our DFT code for the band gap and the permittivities, and pydefect 0.10.1 for the correction", "known_error": "This sort of defect wasn't checked systematically, but donors' levels deeper than 0.1 eV were 0.3 eV from measured ones on average, and anion vacancies' 0.5 eV."}, "notes": ["Charges from +1 to −3 were calculated, in a supercell of 48 atoms whose images lie 10.3 Å apart. There, at one mean-value k-point, away from Γ, VASP relaxed 36 defect structures with PBEsol, and then, with r²SCAN, the best at each charge that the defect held. A relaxation stops, often at its first step in the second functional, once it is predicted to gain under 4 meV more in the first or 8 meV in the second, and that gain is counted. One that runs out of steps may have up to 50 meV left. The size correction (after Kumagai and Oba) uses a static permittivity of 11.0 to 11.8 by axis.", "At a charge of −1 or above, the vacancy's holes can bond the anions around it in many ways. So further starting structures brought those anions together, or moved one towards the empty site. The most promising new structures, if any, were also relaxed in r²SCAN, and count where it finds them clearly lower. A still lower one isn't ruled out.", "Each charge's spin was chosen at a k-point that splits degenerate levels, and in PBEsol unless another came close there, so a higher one may be the true one.", "The remaining notes are on the crystal's structure and ground state.", "r²SCAN puts Cu's and Ag's filled d levels too high, so such a compound's gap is typically 0.6 to 1.1 eV too narrow, and can close."], "caution": "Some of these results are doubtful; see the notes after them.", "structure": {"cell": {"a": 12.236, "b": 5.542, "c": 5.526, "beta": 116.53}, "sites": [["Cu", "4c", 0.1177, 0, 0.8518], ["Ga", "4c", 0.1232, 0.4804, 0.3787], ["Se", "2a", 0, 0.7396, 0], ["Se", "4c", 0.2502, 0.735, 0.7568], ["S", "2b", 0, 0.2409, 0.5]], "relaxed_in": "r²SCAN", "starting_structure": "a calculated one from the Open Quantum Materials Database"}, "values": {"host_band_gap_eV": 1.54, "stable_charges": [0, -1, -2, -3], "further_charges_may_be_stable": true, "transition_levels": [{"charges": "0/-1", "above_valence_band_eV": null, "below_conduction_band_eV": null}, {"charges": "-1/-2", "above_valence_band_eV": null, "below_conduction_band_eV": null}, {"charges": "-2/-3", "above_valence_band_eV": null, "below_conduction_band_eV": null}]}, "ground_state": {"method": "r²SCAN", "program": "our DFT code", "energy_above_hull_meV_per_atom": 4, "magnetic_order": "none"}, "notes_on_the_results": {"notes": ["VASP then ran HSE06 on four of the defect's structures and on the perfect cell, with the atoms held. Those are the states that were stable in r²SCAN or might become so, and the hybrid hasn't tested any other charge. The valence-band top is the perfect cell's highest level, moved by r²SCAN's step from its k-point to the true top, and the gap of 1.5 eV is HSE06's by our DFT code.", "A carrier is widely spread in the hybrid. In so small a cell its exchange with itself and the size correction then make its level too deep, so that isn't settled. In our tests such acceptors came out 0.15 to 0.35 eV deeper than measured.", "As the Fermi level rises through the gap, the defect's charge goes from 0 to −1, then −2, then −3. (0/−1) isn't settled, and came out 0.23 eV above the valence-band top and 1.31 eV below the conduction-band bottom. (−1/−2) isn't settled, and came out 0.66 eV above the valence-band top and 0.88 eV below the conduction-band bottom. (−2/−3) isn't settled, and came out 1.01 eV above the valence-band top and 0.53 eV below the conduction-band bottom. No positive state was found to be stable in the gap.", "Counting from the valence-band top, the study from r²SCAN's energies, in the same gap, has (0/−1) not settled; (−1/−2) at 0.39 eV; (−2/−3) at 0.75 eV.", "At a charge of −3, its nearest S (at first 2.32 Å away) moves by under 0.05 Å on average, and its 3 nearest Se (at first 2.42 Å away) move about 0.15 Å inwards. At a charge of −2, with one unpaired electron, its nearest S (at first 2.32 Å away) moves by under 0.05 Å on average, and its 3 nearest Se (at first 2.42 Å away) move about 0.15 Å inwards. At a charge of −1, with two unpaired electrons and 50% of the atoms' spin on three Se, one S and three Cu, its nearest S (at first 2.32 Å away) moves about 0.05 Å outwards, and its 3 nearest Se (at first 2.42 Å away) move about 0.15 Å inwards. At a charge of 0, with one unpaired electron and 59% of the atoms' spin on one S, two Se and four Cu, its nearest S (at first 2.32 Å away) moves by under 0.05 Å on average, and its 3 nearest Se (at first 2.42 Å away) move about 0.25 Å inwards.", "At a charge of 0, −1 and −2 a carrier has a wide orbital, which in so small a cell gains up to 0.13 eV too much by exchange with itself, so it may be bound that much less.", "The study in r²SCAN has these doubts, which the hybrid hasn't tested. With the Fermi level at the valence-band top, Cu on Ga's site and a distant vacancy of Cu together cost 1.5 eV less, so there this vacancy may turn into such a pair."]}, "run_times": {"this_property": ["Our DFT code, r²SCAN single point (8 atoms, 60 k-points): 14 s on 4 vCPUs (AMD EPYC).", "Our DFT code, HSE06 single point (8 atoms, 5×5×5 k-mesh): 1.7 min on 16 vCPUs (AMD EPYC).", "Our DFT code, r²SCAN single point with band energies (8 atoms, 135 k-points, bands at 4 k-points): 16 s on 4 vCPUs (AMD EPYC).", "Our DFT code, r²SCAN DFPT Γ-point phonons, permittivity and Born charges with their ground state (8 atoms, 245 k-points, further k-points of its own for the field's response): 2.4 min on 16 vCPUs (AMD EPYC).", "pydefect, finite-size charge corrections, 40 runs: 1 to 4 s each on 4 vCPUs, summing to 1.7 min.", "Its runs, timed or not, include those on the perfect crystal, and the semilocal search for the defect's structures."]}}